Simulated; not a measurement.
{"formula": "La4P2TeS", "space_group": "P2/m", "property": "Bader charges", "method": {"name": "r²SCAN+rVV10, with Bader's analysis of the density", "program": "our DFT code", "known_error": "In our tests on over 100 crystals, our DFT code's and VASP's mean charges of an element differed by 0.01 e in the median, and by about 0.3 e at most, in perchlorates, where our DFT code's match a calculation with all the electrons."}, "notes": ["Sites are numbered by element in the order of the structure's list, and are given only where an element's atoms differ by 0.05 e or more.", "A Bader charge is not an oxidation state: in a salt it's usually smaller, and in an alloy it also counts how the atoms share the space.", "Our own script averages the atoms' charges, and gives any maximum of the density on a bond between two like atoms of a non-metal or metalloid to those atoms.", "Electrons between the atoms, as in an electride, count as an atom's unless the density has a maximum there.", "The values leave out spin–orbit coupling."], "structure": {"cell": {"a": 7.46, "b": 4.296, "c": 7.547, "beta": 109.13}, "sites": [["La", "2m", 0.2682, 0, 0.7731], ["La", "2n", 0.2548, 0.5, 0.2343], ["P", "1a", 0, 0, 0], ["P", "1e", 0.5, 0.5, 0], ["Te", "1f", 0, 0.5, 0.5], ["S", "1g", 0.5, 0, 0.5]], "relaxed_in": "r²SCAN+rVV10", "starting_structure": "a calculated one from the Alexandria database"}, "values": {"mean_charges_e": {"La": 1.63, "P": -1.85, "Te": -1.34, "S": -1.47}, "charges_of_unlike_sites_e": {"La1": 1.6, "La2": 1.66}, "mean_basin_volumes_Å3": {"La": 23.0, "P": 32.5, "Te": 39.8, "S": 31.7}}, "ground_state": {"method": "r²SCAN+rVV10", "program": "our DFT code", "energy_above_hull_meV_per_atom": 35, "magnetic_order": "none"}, "run_times": {"this_property": ["Our DFT code, r²SCAN+rVV10 single point with Bader charges (8 atoms, 384 k-points): 16 s on 16 vCPUs (AMD EPYC)."]}}